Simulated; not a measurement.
{"formula": "MgMnZn4", "space_group": "F-43m", "property": "plasma frequency and Fermi velocity", "method": {"name": "r²SCAN", "program": "The DFT code and BoltzTraP2 26.3.1", "known_error": "In our tests on 28 metals, its plasma frequencies missed the measured ones by 13% in the median and were mostly too high, most of all in the magnets Fe and FeSn, at 1.7 and 2.6 times the measured."}, "notes": ["BoltzTraP2 interpolated the bands from 132 irreducible k-points. The sums over the Fermi surface are at 300 K, without spin–orbit coupling, averaged over magnetic domains. The plasma frequency is Drude's, unscreened. All electrons are taken to have one mean free path λ, which isn't calculated. Correlations that make electrons heavier are left out.", "These are the figures of the magnetic order that is given, and can change much with that order.", "The remaining notes are on the crystal's structure and ground state.", "r²SCAN can give a metal moments that are too large, or that the real one lacks, and can choose the wrong order."], "caution": "The crystal's structure or ground state is in some doubt; see the notes after the results.", "structure": {"cell": {"a": 7.136}, "sites": [["Mg", "4a", 0, 0, 0], ["Mn", "4c", 0.25, 0.25, 0.25], ["Zn", "16e", 0.6246, 0.6246, 0.6246]], "relaxed_in": "r²SCAN", "starting_structure": "a calculated one from the Alexandria database"}, "values": {"plasma_frequency_eV": 3.71, "rms_fermi_velocity_1e5_m_per_s": 6.06, "resistivity_times_mean_free_path_1e-16_ohm_m2": 23.3}, "ground_state": {"method": "r²SCAN", "program": "dft", "energy_above_hull_meV_per_atom": 14, "magnetic_order": "antiferromagnetic"}, "notes_on_the_results": {"notes": ["On their own k-mesh, these sums have 0.22 states per eV and atom at the Fermi level.", "The remaining notes are on the crystal's structure and ground state.", "In its magnetic order, a distortion strains the crystal by up to 0.4% and shifts atoms by up to 0.03 Å, which is averaged out in the structure that is given."]}, "run_times": {"this_property": ["r²SCAN single point with band energies, 3 runs (12 atoms, 500 k-points, spin-polarised): from 20 s (bands at 58 k-points) to 63 s (bands at 320 k-points) on 16 vCPUs (AMD EPYC), summing to 1.9 min.", "BoltzTraP2, band interpolation and Boltzmann transport, 2 runs (12 atoms, 10 bands): 10 s (132 irreducible k-points) and 15 s (58 irreducible k-points) on 4 vCPUs (Intel Xeon).", "Together these used 32 vCPU-minutes."]}}